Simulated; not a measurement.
{"formula": "YV2Fe10", "space_group": "Immm", "property": "orbital make-up of the electronic states", "method": {"name": "r²SCAN, with Löwdin's projections of the states", "program": "our DFT code", "known_error": "In our tests on 61 crystals, our DFT code and VASP agreed within 0.05 eV on a centre and 1 point on a share nine times in ten, but another choice of orbitals often changes a share by 10 to 60% of itself, and typically moves a centre by 0.1 eV, or by 0.3 for an early metal's d and 0.7 for a metal's p."}, "notes": ["Our DFT code projects the states on free atoms' orbitals, made orthogonal by Löwdin's method, and our own script averages over energy, so counts and shares are approximate.", "A shell's centre is the mean energy of the middle 80% of its filled states, over all its element's atoms, and its marks are the means around their 10% and 90% points. Its count includes its share of the bonds, so a formally empty shell has one too.", "Energies are from the Fermi level, and states are counted down to −12 eV, or −17 for Y 4d and V 3d. A shell may have gaps between its marks, so its centre is a mean and needn't be a level. Weight in a distant band can pull a mark far out, and the centre too.", "Densities of states are of both spins, and are converged to about 5%, except beside narrow peaks and in dips. Those at the Fermi level are averaged over about 0.1 eV, so beside a steep edge they take in its tail.", "The rest of the states lies in shells that aren't named, such as most elements' outer s, or in no orbital, as between the atoms. Most metals' empty p shells aren't projected on, so their neighbours' counts and shares take in part of that weight.", "The d shell of Y is wide enough to take in part of the neighbours' states, so its weight in the filled states and at the Fermi level can be too high.", "The remaining notes are on the crystal's structure and ground state.", "r²SCAN puts the magnetic metals Cr, Fe and Co too low in energy beside many of their compounds, so one that has been made can seem unstable, most of all where that element is among its competing phases.", "r²SCAN can give a metal moments that are too large, or that the real one lacks, and can choose the wrong order."], "structure": {"cell": {"a": 4.798, "b": 8.362, "c": 8.707}, "sites": [["Y", "2a", 0, 0, 0], ["V", "4i", 0, 0, 0.3568], ["Fe", "4g", 0, 0.3578, 0], ["Fe", "4h", 0, 0.29, 0.5], ["Fe", "4j", 0.5, 0, 0.2291], ["Fe", "8k", 0.25, 0.25, 0.25]], "relaxed_in": "r²SCAN", "starting_structure": "a calculated one from the Materials Project"}, "values": {"filled_shells": {"Y 4d": {"electrons_per_atom": 2.4, "centre_eV": -2.4, "lower_mark_eV": -4.8, "upper_mark_eV": -0.6}, "V 3d": {"electrons_per_atom": 3.9, "centre_eV": -2.29, "lower_mark_eV": -4.1, "upper_mark_eV": -0.8}, "Fe 3d": {"electrons_per_atom": 6.8, "centre_eV": -2.6, "lower_mark_eV": -4.4, "upper_mark_eV": -0.9}}, "states_at_the_fermi_level_per_eV_per_atom": 0.53, "mean_states_per_eV_per_atom_in_ranges_from_the_fermi_level": {"−1.5 to 0 eV": 1.12, "−0.3 to 0 eV": 0.56, "0 to 0.3 eV": 0.58, "0 to 1.5 eV": 0.89}, "shares_at_the_fermi_level_percent": {"Fe 3d": 63, "V 3d": 16, "Y 4d": 4, "the rest": 17}, "states_at_the_fermi_level_per_eV_per_atom_of_its_element": {"Y 4d": 0.29, "V 3d": 0.55, "Fe 3d": 0.43}}, "ground_state": {"method": "r²SCAN", "program": "our DFT code", "energy_above_hull_meV_per_atom": 63, "magnetic_order": "ferrimagnetic"}, "notes_on_the_results": {"notes": ["Within 1.5 eV of the Fermi level the density of states, per eV and atom and averaged over about 0.1 eV, is highest (1.91) at −1.40 eV. Within 1.5 eV of the Fermi level it is lowest (0.52) at +0.05 eV."]}, "run_times": {"this_property": ["Our DFT code, r²SCAN single point with density of states (13 atoms, 9×9×9 k-mesh, 16×16×16 k-mesh for the density of states, spin-polarised): 3.0 min on 16 vCPUs (AMD EPYC)."]}}